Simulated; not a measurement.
{"formula": "Rb3MoF8", "space_group": "Cmc2_1", "property": "refractive index and optical absorption", "method": {"name": "r²SCAN+U by independent particles, moved to HSE06's gap, without excitons, local fields, phonons or spin–orbit coupling", "program": "dft", "known_error": "We have no test on magnets, and in our tests on 54 other crystals with direct gaps over 1.2 eV, it missed the refractive index measured below the gap by 3% on average."}, "notes": ["In a magnet one shift for all transitions is crude, and those within an ion's own shell, which colour many such crystals, are missing.", "The onsets share the error of HSE06's gap. In our one test on a magnet of a 4d or 5d metal HSE06's gap was about 2 eV wider than the measured one, and in 44 magnetic insulators of 3d metals it missed by 0.7 eV on average.", "Coordinates of k are in the reciprocal axes of the conventional cell.", "The remaining notes are on the crystal's structure and ground state.", "The gap in r²SCAN+U may be too narrow, but a U on Mo or W can also open a gap in a crystal that is really a metal.", "r²SCAN+U can choose the wrong magnetic order, or give one to a crystal that really has none.", "A U can give moments to a compound with one d electron that really has none, as it does the metal SrVO₃, and VO₂, whose ions really pair.", "With a U, an order of the d orbitals can distort a crystal far more than it really does."], "caution": "The crystal's structure or ground state is in some doubt; see the notes after the results.", "values": {"refractive_index_at_long_wavelengths": 1.56, "electronic_permittivity": 2.43, "refractive_index_at_589_nm": 1.58, "refractive_index_at_589_nm_by_polarisation": {"along a": 1.58, "along b": 1.57, "along c": 1.59}, "birefringence_at_long_wavelengths": 0.017, "birefringence_at_589_nm": 0.018, "abbe_number": null, "onset_of_direct_absorption_at_1_per_μm_eV": 3.0, "onset_above_band_gap_eV": 0.78, "onset_of_direct_absorption_at_10_per_μm_eV": 5.57, "direct_absorption_at_589_nm_per_μm": 0, "efficiency_of_an_ideal_solar_cell_0.5_μm_thick_by_direct_absorption_percent": 1.7}, "structure": {"cell": {"a": 8.614, "b": 14.666, "c": 6.538}, "sites": [["Rb", "4a", 0, 0.1581, 0], ["Rb", "8b", 0.2318, 0.0782, 0.4963], ["Mo", "4a", 0, 0.3369, 0.5036], ["F", "4a", 0, 0.0004, 0.7426], ["F", "4a", 0, 0.2075, 0.4267], ["F", "4a", 0, 0.3401, 0.2072], ["F", "4a", 0, 0.4411, 0.6866], ["F", "8b", 0.144, 0.2838, 0.6995], ["F", "8b", 0.1952, 0.3942, 0.4234]], "relaxed_in": "r²SCAN+U (U = 2.7 eV on Mo)", "starting_structure": "a guess, made by putting other elements into another crystal's structure, and relaxing or resizing it with learned potentials"}, "ground_state": {"method": "r²SCAN+U", "program": "dft", "energy_above_hull_meV_per_atom": 0, "magnetic_order": "ferromagnetic", "kind_of_order_is_decided_in_this_method": false}, "notes_on_the_results": {"notes": ["Every transition is moved up by 0.49 eV, which makes the least direct gap 2.24 eV, as in HSE06. The band gap in HSE06 is 2.22 eV, and without phonons nothing is absorbed between the two.", "The transition across r²SCAN+U's least direct gap, at the zone-boundary point k = (0, 1, 0), is forbidden or nearly so: its Kane energy 2|p|²/m is under 0.01 eV. No transition at that point up to 3.0 eV higher has a mean Kane energy of 1 eV.", "Direct absorption that is under 1 per μm, but can still matter in a thick piece, begins at the least direct gap of 2.24 eV.", "The polarisations' onsets lie close together: their spread, from where one reaches 1 per μm to where all do, is 0.02 eV.", "Up to 9 eV, the mean ε₂, smoothed by 0.1 eV, has 5 peaks, of which the lowest in energy and the most prominent are 0.54 at 5.6 eV, 1.3 at 6.1 eV, 1.2 at 6.7 eV and 1.5 at 7.8 eV.", "The mean index rises by 0.0147 from 656 to 486 nm, for an Abbe number of 39.2, which doesn't count, since the crystal absorbs at or near those wavelengths.", "Sunlight (AM1.5G) offers 10.3 mA/cm² above the band gap of 2.22 eV, of which a film 500 nm thick on a mirror, with no reflection at its front, absorbs 1.0. With only the radiative loss of a perfect absorber with that gap, a film's efficiency would be 1.7%.", "The remaining notes are on the crystal's structure and ground state.", "The crystal's relaxation began in space group P6_3mc with 24 atoms in the primitive cell, and didn't keep that symmetry.", "The magnetic order is undecided, since the lowest states are too close to rank with confidence."]}, "run_times": {"this_property": ["HSE06 single point with band energies (24 atoms, 36 k-points, bands at 5 k-points, spin-polarised): 3.1 min on 16 vCPUs (Intel Xeon).", "HSE06 single point with band energies (24 atoms, 36 k-points, bands at 5 k-points, spin-polarised): 72 s on 32 vCPUs (Intel Xeon).", "PBEsol+U single point, 2 runs (24 atoms, 9 k-points, spin-polarised): 12 to 17 s each on 4 vCPUs.", "PBEsol+U search for the lowest filling of the orbitals (24 atoms, 9 k-points, spin-polarised, light settings): 1.8 min on 4 vCPUs (AMD EPYC).", "r²SCAN+U single point with independent-particle optics (24 atoms, 90 k-points, 191 bands, k·p interpolation between the k-points, spin-polarised): 2.6 min on 16 vCPUs (Intel Xeon).", "r²SCAN+U single point with independent-particle optics (24 atoms, 90 k-points, 1 k-point for the optics, 47 empty bands, spin-polarised): 76 s on 16 vCPUs (Intel Xeon).", "Together these used 2.7 vCPU-hours."]}}